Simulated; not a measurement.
{"step": "SiC* → C* + Si*", "face": "θ-CuAl₂(001)", "about": "Part of a survey of atoms and small clusters of C, B, Si and P, some with N or O, which a precursor or co-reactant might leave in the thermal atomic layer deposition of CuAl2 on itself. The slab was cut from the crystal at rev-vdW-DF2's lattice (a = 6.044, c = 4.870 Å), and is 7.1 Å thick, with its lowest 55% of atoms held and Al outermost. In rev-vdW-DF2 it had the lowest surface energy of 29 endings of 9 low-index faces that aren't polar, each in its smallest cell, at chemical potentials midway between those of the film's equilibria with its two neighbouring solids. In rev-vdW-DF2's tests of this slab with Cl, CO and an adatom, a finer k-mesh than the energies' moved an energy of adsorption by up to 0.07 eV (5.8%), a wider cell (where the site was the same) by 0.02 eV (1.8%), and more held layers by 0.10 eV (8.0%), where the percentages are of those energies' mean size. The film is taken to be this form of the crystal, though it may grow in another, or be amorphous.", "method": "Plane-wave PAW DFT in our DFT code. rev-vdW-DF2 made the structures and vibrations, from starts that learned potentials proposed, and r²SCAN+rVV10, optB88-vdW and RPBE are single points on those structures. optB88-vdW is close kin to rev-vdW-DF2, so their agreement shows little, and RPBE has no dispersion, so it binds large fragments too weakly. A star marks what is adsorbed. Each fragment is alone in its cell on a clean face, where a film that grows is crowded and rough. Energies are electronic, with no zero-point energy unless they say so. The slab is Al64Cu24, with its lowest 48 atoms held, in a cell of 1.46 nm² by 22.5 Å, with a dipole correction. Its k-mesh is 3×3 for structures and 3×3 for energies, which are extrapolated from a Gaussian smearing of 0.2 eV. Each energy had a search for lower electronic states. rev-vdW-DF2's also tested for a magnet, and the other methods have spin only where it found one. Wavenumbers are with the slab held still, so by the reduced mass the stretch of a bond to one of its atoms is too low, by up to about half where that atom is much the lighter. Reactants and products are each at their lowest found, and apart, from runs that aren't among those timed here. Atoms count as bonded within 1.22 times the sum of their covalent radii plus 0.1 Å, and hollows of different stacking aren't told apart.", "search": "The learned potential PET-MAD began 18 scans and 40 guesses with the bonds half made, and refined the lowest, which it also tried at 24 other places. Another learned potential climbed from 32 copies of the lowest tops. DFT tried 2 of the lowest paths, and a lower one may exist. Moves between sites and conformers are taken to be faster than the step. One calculator jumped between all these structures, which is the likely cause of any warning on its trajectory's energy.", "known_errors": ["Against 15 barriers of small molecules on Ru, Rh, Ir and NiAl, derived from measurements (three are those of functionals that match molecular beams, one of them RPBE), the mean absolute error was 0.41 eV (46% of the mean size) in rev-vdW-DF2, 0.50 (55%) in r²SCAN+rVV10, 0.35 (39%) in optB88-vdW and 0.16 (18%) in RPBE. On average rev-vdW-DF2 put the 7 from the gas 0.56 eV (77%) too low, the 5 splittings on the surface 0.29 eV (31%) too low and the 3 recombinations 0.28 eV (22%) too high. In rev-vdW-DF2, 29 differences between them of over 0.2 eV (0.87 on average) were 58% off, and 86% had the right sign. So rev-vdW-DF2 missed our pass mark (0.2 eV and 25%, with differences under 50% off and 85% right in sign). RPBE met it. Trends between faces are barely tested. No measured case had a halogen, a precursor or a large ligand, or was on Mo or a silicide.", "No measured case had B, Si, P, a bare cluster or a C–C scission, and the error in an energy of formation grows with each atom.", "A random 162 steps were searched again on PET-MAD alone, about three times as hard and from another seed. In rev-vdW-DF2 its top was over 0.1 eV lower (about 14% of a typical barrier) in 24, and that much higher in 11. Only 10 of the lower ones were converged saddles that lead to the products, and those were at most 0.5 eV lower.", "As a test of the program alone, VASP made r²SCAN+rVV10 single points on the same structures for 1099 steps of smaller fragments without spin. Its barriers differed from our DFT code's by a mean 0.004 eV (0.6% of their mean size), and by at most 0.03."], "outcome": "The top is a saddle that was converged on DFT's forces, with a negative curvature along its mode. DFT relaxations from its two sides gave the structures before and after it. Those could stop at 0.05 eV/Å, so either may be a shelf and no true minimum.", "top_above_the_reactants_eV": {"rev-vdW-DF2": 0.54, "r²SCAN+rVV10": 0.6, "optB88-vdW": 0.58, "RPBE": 0.66, "range": "0.12 eV, 20% of their mean size (0.06 eV without RPBE)"}, "reaction_energy_eV": {"rev-vdW-DF2": -0.41, "r²SCAN+rVV10": -0.43, "optB88-vdW": -0.38, "RPBE": -0.54, "range": "0.16 eV, 36% of their mean size (0.05 eV without RPBE)", "signs": "agree"}, "rates": {"about": "By transition-state theory, at kT/h over the highest in free energy of the top and the two sides, with no tunnelling, diffusion or count of equivalent paths. Where two fragments meet, a constant is per site, and is to be multiplied by both coverages. The adsorbate's atoms vibrate harmonically on a rigid slab, with imaginary modes and those under 50 cm⁻¹ raised to that, which understates the entropy of what is loosely bound.", "°C": [200, 300, 400], "forward": {"rev-vdW-DF2_zero_point_change_to_the_top_eV": -0.03, "rev-vdW-DF2_prefactor_over_the_top_at_300_°C_per_s": "2.6e+12", "log10_rate_constant_per_s": {"rev-vdW-DF2": [7.0, 7.9, 8.6], "r²SCAN+rVV10": [6.3, 7.4, 8.2], "optB88-vdW": [6.5, 7.6, 8.3], "RPBE": [5.7, 6.9, 7.7], "range": [1.3, 1.0, 0.9], "range_without_RPBE": [0.7, 0.5, 0.4]}}, "backward": {"rev-vdW-DF2_zero_point_change_to_the_top_eV": -0.02, "rev-vdW-DF2_prefactor_over_the_top_at_300_°C_per_s": "7.2e+12", "log10_rate_constant_per_s": {"rev-vdW-DF2": [2.9, 4.7, 5.9], "r²SCAN+rVV10": [2.1, 4.0, 5.4], "optB88-vdW": [2.9, 4.7, 5.9], "RPBE": [0.4, 2.6, 4.1], "range": [2.5, 2.1, 1.8], "range_without_RPBE": [0.8, 0.7, 0.5]}}}, "in_rev-vdW-DF2": {"apart": {"SiC*": "C to 3 Al; Si to 3 Al", "C*": "C to 4 Al and 1 Cu", "Si*": "Si to 4 Al and 1 Cu"}, "along_the_path": {"before": {"eV_against_the_top_on_the_structures_mesh": -0.38, "parting_C1–Si2_Å": 1.94, "bonded": "C to 3 Al and 1 Cu; Si to 4 Al and 1 Cu"}, "top": {"eV_against_the_top_on_the_structures_mesh": 0.0, "parting_C1–Si2_Å": 2.55, "bonded": "C to 4 Al and 1 Cu; Si to 4 Al and 1 Cu"}, "after": {"eV_against_the_top_on_the_structures_mesh": -0.58, "parting_C1–Si2_Å": 3.5, "bonded": "C to 4 Al and 1 Cu; Si to 4 Al and 1 Cu"}}, "at_the_top": {"bonds_to_the_slab_Å": {"C1–Al(s)": [1.97, 2.04, 2.05, 2.12], "C1–Cu(s)": [2.11], "Si2–Cu(s)": [2.46], "Si2–Al(s)": [2.57, 2.59, 2.6, 2.85]}, "bader_charge_e": -3.4, "bader_charges_e": {"C1": -2.54, "Si2": -0.86}, "work_function_eV": {"clean": 4.06, "with_it": 4.21}, "d_band_centre_of_the_bonded_atoms_when_clean_eV": -3.8, "largest_move_of_a_slab_atom_Å": 0.62, "wavenumbers_cm-1": "41 204 241 263 434 586", "structure_Å": "C1 0.00 0.00 -0.21; Si2 0.69 1.84 1.41; Al(s) -0.32 -0.26 -2.29; Cu(s) 0.68 1.81 -1.05; Al(s) -1.72 0.83 0.27; Al(s) -0.21 -2.03 -0.04; Al(s) 1.91 -0.23 0.51; Al(s) -0.40 3.85 0.15; Al(s) 2.73 2.89 0.21"}}, "doubts": ["Some of these results are doubtful; see the notes after them."], "notes_on_the_results": {"doubts": ["On a rigid slab the saddle has no imaginary mode, so its lowest one is left out of the rates."]}, "run_times": ["a search for a fragment's poses with the learned potential PET-MAD (90 atoms): 130 s on 16 vCPUs (AMD EPYC).", "a search for a step's saddles with the learned potential PET-MAD (90 atoms): 640 s on 16 vCPUs (AMD EPYC).", "rev-vdW-DF2 search for a saddle and its ends in our DFT code, with the learned potential PET-MAD choosing the steps (90 atoms): 2,532 s on 16 vCPUs (Intel Xeon).", "rev-vdW-DF2 relaxation of a slab in our DFT code (88 atoms): 45 s on 16 vCPUs (AMD EPYC).", "rev-vdW-DF2 single point on a slab in our DFT code, with a search for lower electronic states, 3 runs (88 to 90 atoms): 23 to 675 s each on 16 vCPUs (AMD EPYC, Intel Xeon).", "r²SCAN+rVV10 single point on a slab in our DFT code, with a search for lower electronic states, 2 runs (88 to 90 atoms): 96 to 219 s each on 16 vCPUs (AMD EPYC).", "optB88-vdW single point on a slab in our DFT code, with a search for lower electronic states, 2 runs (88 to 90 atoms): 29 to 40 s each on 16 vCPUs (AMD EPYC).", "RPBE single point on a slab in our DFT code, with a search for lower electronic states, 2 runs (88 to 90 atoms): 28 to 73 s each on 16 vCPUs (AMD EPYC, Intel Xeon).", "searches for saddles and their ends with a learned potential, and not DFT (90 atoms): 7 s on one shared H100.", "rev-vdW-DF2 force constants of an adsorbate by finite differences in our DFT code (90 atoms): 300 s on 16 vCPUs (AMD EPYC)."]}